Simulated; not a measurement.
{"formula": "VOF", "space_group": "Pmn2_1", "property": "orbital make-up of the electronic states", "method": {"name": "r²SCAN+U (U = 1 eV on V), with Löwdin's projections of the states", "program": "our DFT code", "known_error": "In our tests on eleven compounds of Cr to Ni, VASP's U, which acts on other orbitals than our DFT code's, gave the d states 1 to 9 points more of the valence edge, in one made the lowest empty state another band's, and moved the d states' centre up by up to 0.4 eV and the anion's p down by up to 0.6 in the five where those were compared, while another choice of orbitals often changes a share by 10 to 60% of itself."}, "notes": ["Our DFT code projects the states on free atoms' orbitals, made orthogonal by Löwdin's method, and our own script averages over energy, so counts and shares are approximate.", "A shell's centre is the mean energy of the middle 80% of its filled states, over all its element's atoms, and its marks are the means around their 10% and 90% points. Its count includes its share of the bonds, so a formally empty shell has one too.", "What a shell has below the lowest energy that is counted, as in the 2s bands of N, O and F, is left out, so its count can be short.", "Energies are from the valence-band top, and states are counted down to −12 eV. A shell may have gaps between its marks, so its centre is a mean and needn't be a level. Weight in a distant band can pull a mark far out, and the centre too.", "The U lowers the filled states of the shell that it acts on and raises the empty ones, so these figures depend on its size.", "The shares of the highest filled and the lowest empty state are means over any states that are degenerate with them. Those within 0.3 eV can differ, since a flatter band nearby can outweigh that state.", "The rest of the states lies in shells that aren't named, such as most elements' outer s, or in no orbital, as between the atoms. Most metals' empty p shells aren't projected on, so their neighbours' counts and shares take in part of that weight.", "The remaining notes are on the crystal's structure and ground state.", "In our tests on oxides, the gap in r²SCAN with a U missed measured ones by 0.5 eV on average, and was about as often too wide as too narrow.", "r²SCAN+U can choose the wrong magnetic order, or give one to a crystal that really has none."], "caution": "The crystal's structure or ground state is in some doubt; see the notes after the results.", "structure": {"cell": {"a": 9.236, "b": 4.639, "c": 4.62}, "sites": [["V", "2a", 0, 0.2274, 0], ["V", "4b", 0.1673, 0.7199, 0.4295], ["O", "2a", 0, 0.926, 0.2683], ["O", "4b", 0.1674, 0.4322, 0.1459], ["F", "2a", 0, 0.5164, 0.6496], ["F", "4b", 0.166, 0.0423, 0.7502]], "relaxed_in": "r²SCAN+U (U = 1 eV on V)", "starting_structure": "a calculated one from the Materials Project"}, "values": {"filled_shells": {"V 3d": {"electrons_per_atom": 3.1, "centre_eV": -2.68, "lower_mark_eV": -6.9, "upper_mark_eV": -0.6}, "O 2p": {"electrons_per_atom": 5.0, "centre_eV": -4.47, "lower_mark_eV": -6.2, "upper_mark_eV": -2.8}, "F 2p": {"electrons_per_atom": 5.6, "centre_eV": -6.73, "lower_mark_eV": -7.8, "upper_mark_eV": -5.0}}, "shares_within_0.3_eV_of_the_valence_band_top_percent": {"V 3d": 73, "O 2p": 22, "F 2p": 3, "the rest": 2}, "shares_within_0.3_eV_of_the_conduction_band_bottom_percent": {"V 3d": 93, "O 2p": 4, "F 2p": 2, "the rest": 1}, "shares_of_the_highest_filled_state_percent": {"V 3d": 68, "O 2p": 27, "F 2p": 3, "the rest": 1}, "shares_of_the_lowest_empty_state_percent": {"V 3d": 98, "F 2p": 1, "the rest": 1}, "other_spins_edge_below_the_valence_band_top_eV": 2.51, "other_spins_edge_above_the_conduction_band_bottom_eV": 1.46, "top_and_bottom_have_opposite_spins": false}, "ground_state": {"method": "r²SCAN+U", "program": "our DFT code", "energy_above_hull_meV_per_atom": 8, "magnetic_order": "ferromagnetic"}, "notes_on_the_results": {"notes": ["The remaining notes are on the crystal's structure and ground state.", "The crystal lies 8 meV per atom above another structure of this formula, one from our own calculations in space group Pmn2_1 too but with its atoms arranged differently.", "The electrons with a U may settle in several states, and this is the lowest that a search found in this cell."]}, "run_times": {"this_property": ["Our DFT code, r²SCAN+U single point with density of states (18 atoms, 196 k-points, 864-point k-mesh for the density of states, spin-polarised): 1.8 min on 16 vCPUs (AMD EPYC)."]}}